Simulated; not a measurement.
{"material": "amorphous SiO₂/largely crystalline HfO₂ with an oxide layer of 75% Eu and 25% Ga", "family": "dipole layers between amorphous silica and largely crystalline hafnia", "design": {"dopant": "Ga", "codopant": "Eu", "share": 75}, "added_cations_1e14_per_cm2": {"Eu": 5.44, "Ga": 1.81}, "method": "Learned potentials made this structure. NEP89 quenched the two films, and PET-MAD relaxed them, and then, with every mass set to 25 u, melted the middle of the stack at 5000 K, held it at 3200 K for 4.5 ps, cooled it to 1400 K in 9 ps and then to 100 K, and relaxed it. r²SCAN in VASP at 420 eV (PAW, Γ point, dipole correction) then relaxed it for up to 12 steps, towards 0.12 eV/Å. Atoms tagged 0 stayed where the potentials put them, and those tagged 2 moved as one body. A threshold shift is the vacuum step of a blank, which is the same stack with a layer of HfO₂, less this stack's. The learned potential is poor for open 4f shells, so it melted Y in place of Eu, and only the DFT relaxation tells the two apart. There Eu is trivalent, with its 4f electrons held in the core, so their levels are left out of the gap. Our DFT code has no PAW file of Eu, Gd or Yb with 4f in the core, so VASP calculated these cells. The undoped ones are our DFT code's.", "check_against_measurements": "This method missed its check: for six elements, differences between mean shifts were 0.32 V off, where 0.25 was allowed and predicting no change gives 0.44. That supports a large change's direction, and not its size. The other quantities are unchecked. No measured shift was compared for Eu. No measured shift was compared for Ga.", "limits": "There is no silicon channel, gate metal or fixed charge, and the layer was put at the interface by hand. The potentials have no explicit long-range electrostatics. PET-MAD's energies favour large dipoles more than r²SCAN's do, so it probably exaggerates differences between layers. The slab's free faces can set its gap. The melt's height is fixed by an assumed volume for each oxide, which the added thickness mostly repeats.", "note": "This is one small glass. Its step scatters from glass to glass by 0.6 to 1.2 V, depending on the layer, so only the mean of many is a prediction. A state's shares are of its weight inside VASP's PAW spheres, and another division would give other shares.", "zero_of_the_shifts": "The blank only adds HfO₂ to HfO₂, which should shift nothing, yet its vacuum step lies 0.26 ± 0.05 V from that of the stack with no layer, for an unknown cause. So the zero of these shifts is unsure by about that much, and those from the blank were mostly more negative than the measured ones.", "threshold_shift_of_all_cells_V": {"mean": -0.338, "standard_error": 0.074, "cells": 128, "mean_from_the_stack_with_no_layer": -0.073}, "r2SCAN": {"vacuum_step_hafnia_less_silica_eV": -0.505, "slab_gap_eV": 3.959, "highest_filled_state_shares": {"O": 0.91, "Si": 0.0, "Hf": 0.05, "Ga": 0.0, "Eu": 0.03}, "lowest_empty_state_shares": {"O": 0.44, "Si": 0.22, "Hf": 0.06, "Ga": 0.13, "Eu": 0.14}, "threshold_shift_V": -0.957, "largest_force_left_eV_per_angstrom": 0.188, "dopants": {"Eu": {"effective_coordination_number": 5.24, "oxygen_bond_angstrom": 2.31, "share_of_its_oxygens_on_Si": 0.48, "share_of_its_oxygens_on_Hf": 0.59}, "Ga": {"effective_coordination_number": 4.43, "oxygen_bond_angstrom": 1.9, "share_of_its_oxygens_on_Si": 0.38, "share_of_its_oxygens_on_Hf": 0.38}}, "Si_O_Si_bridges": 39, "oxygens_on_one_Si": 18, "O_O_bonds": 0}, "structure_from_the_learned_potentials": {"cell_angstrom": [10.5, 10.5, 29.0], "elements": "O Si O O O O O O O O O O O Si Si Si O O Si Si O O O O Si Si O Si Si O Si O Si O O O O Si O Si Si O O O Si O O O O O Si O O O O O O O Si O Si O Si O O Si Si Si Si O O O Hf O O Hf Hf O O O O O O O O O O O O Hf O O O Hf O Hf O O O O O O Hf O Hf O O Hf Hf Hf O O Hf O O O Hf Hf O O O O Hf O Hf Hf O Hf O Hf O Hf O O Hf Hf O O O Hf O O O Hf Ga O O O Eu Eu O O Eu O Ga O O O O O Eu Eu O Eu", "tags": "01100111000100001100110111110001100100111000001010010110000111100011001111121122222111212221111211212221112211212222112211212122112221122211121211111111111111111111", "positions_angstrom": [[9.02, 7.674, 5.94], [9.925, 3.916, 13.889], [0.592, 6.868, 10.465], [6.569, 7.898, 8.55], [5.704, 0.952, 7.592], [2.096, 8.921, 18.2], [8.459, 4.37, 14.527], [2.604, 1.982, 9.198], [7.184, 9.766, 6.002], [5.627, 4.313, 5.374], [6.888, 3.154, 7.259], [0.988, 2.771, 11.048], [9.786, 10.264, 5.9], [10.114, 6.482, 6.278], [3.222, 9.884, 6.22], [6.782, 3.162, 5.631], [0.437, 5.088, 14.387], [0.123, 2.474, 13.868], [4.653, 4.762, 6.64], [9.652, 3.538, 5.915], [5.5, 5.716, 10.092], [2.764, 4.343, 15.216], [3.261, 10.345, 7.772], [5.755, 2.949, 9.629], [4.25, 3.874, 15.758], [1.319, 6.209, 9.276], [2.009, 10.139, 10.206], [1.305, 4.902, 15.775], [9.175, 4.836, 8.537], [6.327, 1.685, 5.14], [5.993, 0.391, 6.068], [9.635, 9.959, 11.342], [3.574, 2.104, 18.216], [0.166, 2.249, 5.773], [3.303, 5.57, 6.215], [9.465, 4.199, 12.307], [5.41, 5.811, 7.606], [2.508, 6.942, 6.632], [4.075, 3.536, 17.338], [5.237, 4.153, 10.661], [7.804, 8.775, 9.269], [2.224, 7.022, 8.225], [3.272, 8.268, 6.14], [9.987, 6.098, 7.87], [8.67, 9.215, 6.431], [1.891, 0.118, 5.599], [8.495, 7.749, 10.281], [4.352, 3.371, 7.476], [7.112, 2.366, 16.552], [10.084, 5.055, 5.468], [0.534, 0.724, 6.302], [9.7, 4.226, 9.889], [1.067, 7.062, 5.921], [9.003, 3.606, 18.247], [6.05, 4.196, 12.029], [8.748, 9.251, 8.052], [8.274, 3.358, 5.059], [9.363, 3.619, 7.498], [5.638, 2.512, 8.065], [3.609, 3.826, 10.832], [8.266, 0.327, 11.217], [0.045, 8.705, 16.144], [9.865, 3.186, 11.097], [4.597, 10.316, 5.5], [0.81, 0.624, 7.932], [6.348, 6.304, 8.806], [2.278, 3.292, 10.066], [5.581, 6.773, 15.63], [2.168, 0.381, 8.822], [7.698, 5.417, 8.801], [7.41, 10.218, 9.965], [1.748, 4.656, 9.266], [1.915, 10.044, 19.83], [4.29, 7.464, 16.266], [7.353, 8.827, 20.256], [2.031, 0.772, 23.508], [0.121, 2.334, 18.197], [0.184, 8.86, 20.258], [3.78, 7.171, 23.94], [3.78, 9.978, 23.881], [7.278, 9.98, 23.888], [7.282, 1.921, 23.939], [3.78, 4.729, 23.886], [5.524, 9.274, 18.188], [7.286, 3.567, 20.35], [5.395, 6.758, 18.948], [9.02, 4.775, 21.932], [3.259, 1.12, 16.93], [9.029, 7.497, 22.125], [9.029, 0.775, 23.511], [5.529, 10.023, 21.927], [8.551, 7.49, 12.92], [8.849, 6.241, 18.079], [5.333, 10.417, 19.793], [0.354, 0.801, 19.557], [2.03, 6.023, 23.513], [6.881, 6.832, 16.608], [2.854, 6.252, 18.958], [9.019, 10.024, 21.927], [4.518, 2.502, 14.948], [7.278, 4.731, 23.894], [5.529, 4.775, 21.932], [5.531, 0.774, 23.512], [6.393, 4.271, 18.18], [5.674, 4.992, 19.852], [3.798, 8.926, 20.248], [3.78, 1.919, 23.938], [0.281, 3.36, 22.413], [9.187, 10.227, 16.452], [2.021, 4.675, 19.806], [2.028, 4.771, 21.93], [0.252, 1.012, 16.596], [3.782, 8.609, 22.41], [2.031, 2.244, 22.121], [5.53, 7.496, 22.127], [2.027, 10.02, 21.926], [3.835, 7.84, 18.23], [9.121, 5.004, 19.809], [0.278, 9.979, 23.878], [0.281, 7.171, 23.938], [3.431, 0.956, 19.574], [7.177, 0.833, 20.018], [0.281, 8.608, 22.409], [2.104, 2.885, 18.64], [7.28, 3.364, 22.416], [8.962, 10.191, 19.804], [7.282, 7.173, 23.941], [3.781, 3.36, 22.412], [0.36, 5.974, 19.764], [7.245, 2.375, 18.62], [0.282, 1.92, 23.938], [9.029, 6.025, 23.516], [5.532, 2.247, 22.127], [7.438, 6.15, 20.156], [7.268, 7.532, 18.638], [5.531, 6.024, 23.517], [9.03, 2.248, 22.125], [0.279, 4.729, 23.884], [7.175, 9.94, 15.632], [7.639, 9.1, 13.843], [3.911, 3.907, 20.285], [2.03, 7.494, 22.123], [0.191, 3.514, 20.232], [7.28, 8.614, 22.413], [9.853, 7.961, 11.568], [9.369, 9.939, 14.338], [8.899, 1.872, 11.05], [1.317, 6.2, 16.645], [5.538, 0.982, 16.19], [7.793, 4.693, 16.624], [7.323, 0.036, 12.513], [5.306, 1.62, 18.412], [0.351, 7.463, 18.081], [8.851, 8.978, 18.106], [0.609, 9.07, 14.453], [0.668, 3.578, 16.505], [0.764, 8.493, 12.711], [8.801, 1.03, 18.153], [6.194, 7.294, 14.176], [5.378, 5.087, 15.43], [7.327, 5.58, 13.032], [1.064, 0.161, 12.039], [1.782, 0.008, 14.11], [1.835, 1.83, 15.303]]}, "structure_after_r2SCAN": {"cell_angstrom": [10.5, 10.5, 29.0], "elements": "O Si O O O O O O O O O O O Si Si Si O O Si Si O O O O Si Si O Si Si O Si O Si O O O O Si O Si Si O O O Si O O O O O Si O O O O O O O Si O Si O Si O O Si Si Si Si O O O Hf O O Hf Hf O O O O O O O O O O O O Hf O O O Hf O Hf O O O O O O Hf O Hf O O Hf Hf Hf O O Hf O O O Hf Hf O O O O Hf O Hf Hf O Hf O Hf O Hf O O Hf Hf O O O Hf O O O Hf Ga O O O Eu Eu O O Eu O Ga O O O O O Eu Eu O Eu", "tags": "01100111000100001100110111110001100100111000001010010110000111100011001111121122222111212221111211212221112211212222112211212122112221122211121211111111111111111111", "positions_angstrom": [[9.02, 7.674, 5.94], [10.386, 3.516, 13.853], [0.672, 6.675, 10.479], [6.569, 7.898, 8.55], [5.704, 0.952, 7.592], [2.848, 8.595, 18.342], [8.978, 3.944, 14.602], [2.729, 1.951, 9.121], [7.184, 9.766, 6.002], [5.627, 4.313, 5.374], [6.888, 3.154, 7.259], [1.088, 2.71, 10.906], [9.786, 10.264, 5.9], [10.114, 6.482, 6.278], [3.222, 9.884, 6.22], [6.782, 3.162, 5.631], [1.015, 4.578, 14.359], [0.543, 2.045, 13.71], [4.653, 4.762, 6.64], [9.652, 3.538, 5.915], [5.495, 5.702, 10.079], [3.363, 3.954, 15.304], [3.261, 10.345, 7.772], [5.794, 2.945, 9.619], [4.892, 3.561, 15.783], [1.422, 6.117, 9.267], [1.976, 10.178, 10.214], [1.855, 4.451, 15.779], [9.175, 4.836, 8.537], [6.327, 1.685, 5.14], [5.993, 0.391, 6.068], [9.771, 9.776, 11.406], [4.295, 1.745, 18.293], [0.166, 2.249, 5.773], [3.303, 5.57, 6.215], [9.777, 3.969, 12.352], [5.41, 5.811, 7.606], [2.508, 6.942, 6.632], [4.838, 3.137, 17.353], [5.313, 4.151, 10.666], [7.855, 8.713, 9.296], [2.224, 7.022, 8.225], [3.272, 8.268, 6.14], [9.987, 6.098, 7.87], [8.67, 9.215, 6.431], [1.891, 0.118, 5.599], [8.608, 7.666, 10.237], [4.352, 3.371, 7.476], [7.936, 1.984, 16.694], [10.084, 5.055, 5.468], [0.534, 0.724, 6.302], [9.641, 4.159, 9.9], [1.067, 7.062, 5.921], [9.746, 3.202, 18.452], [6.202, 4.162, 11.994], [8.748, 9.251, 8.052], [8.274, 3.358, 5.059], [9.363, 3.619, 7.498], [5.638, 2.512, 8.065], [3.68, 3.805, 10.823], [8.414, 0.158, 11.334], [0.594, 8.3, 16.152], [9.978, 3.06, 11.027], [4.597, 10.316, 5.5], [0.81, 0.624, 7.932], [6.348, 6.304, 8.806], [2.391, 3.24, 10.001], [6.214, 6.476, 15.836], [2.168, 0.381, 8.822], [7.698, 5.417, 8.801], [7.488, 10.111, 10.102], [1.843, 4.577, 9.159], [2.638, 9.686, 19.979], [4.924, 7.121, 16.511], [8.155, 8.418, 20.417], [2.785, 0.397, 23.64], [0.826, 1.924, 18.314], [0.934, 8.51, 20.399], [4.534, 6.796, 24.072], [4.534, 9.602, 24.013], [8.033, 9.604, 24.02], [8.036, 1.546, 24.071], [4.534, 4.353, 24.018], [6.284, 8.845, 18.419], [8.025, 3.162, 20.488], [6.08, 6.343, 19.166], [9.774, 4.4, 22.064], [3.982, 0.764, 16.992], [9.783, 7.121, 22.257], [9.784, 0.399, 23.643], [6.283, 9.648, 22.059], [8.859, 7.227, 12.921], [9.552, 5.874, 18.28], [6.043, 10.062, 19.933], [1.097, 0.432, 19.68], [2.785, 5.647, 23.645], [7.521, 6.444, 16.804], [3.45, 5.888, 18.986], [9.773, 9.648, 22.059], [5.241, 2.246, 14.911], [8.032, 4.355, 24.026], [6.283, 4.399, 22.064], [6.286, 0.398, 23.644], [7.124, 3.862, 18.313], [6.432, 4.575, 20.0], [4.516, 8.57, 20.398], [4.534, 1.544, 24.07], [1.035, 2.984, 22.545], [9.815, 9.834, 16.573], [2.73, 4.292, 19.937], [2.782, 4.395, 22.062], [0.927, 0.576, 16.725], [4.536, 8.233, 22.542], [2.785, 1.869, 22.253], [6.284, 7.12, 22.259], [2.782, 9.644, 22.058], [4.546, 7.461, 18.464], [9.855, 4.623, 19.98], [1.032, 9.603, 24.01], [1.035, 6.796, 24.07], [4.134, 0.595, 19.647], [7.892, 0.422, 20.132], [1.035, 8.232, 22.541], [2.819, 2.546, 18.667], [8.034, 2.989, 22.548], [9.699, 9.791, 19.942], [8.036, 6.797, 24.073], [4.535, 2.984, 22.544], [1.079, 5.582, 19.945], [7.977, 1.977, 18.763], [1.036, 1.544, 24.07], [9.783, 5.65, 23.648], [6.287, 1.871, 22.259], [8.151, 5.742, 20.316], [7.961, 7.143, 18.831], [6.285, 5.648, 23.649], [9.784, 1.872, 22.257], [1.033, 4.354, 24.016], [7.807, 9.554, 15.812], [8.129, 8.844, 13.95], [4.629, 3.554, 20.388], [2.784, 7.118, 22.255], [0.967, 3.13, 20.37], [8.034, 8.238, 22.545], [10.033, 7.81, 11.534], [9.88, 9.667, 14.404], [9.043, 1.714, 11.104], [1.793, 5.75, 16.638], [6.254, 0.725, 16.213], [8.608, 4.342, 16.784], [7.606, -0.165, 12.721], [6.03, 1.256, 18.529], [1.092, 7.08, 18.202], [9.544, 8.599, 18.236], [1.081, 8.691, 14.426], [1.218, 3.13, 16.52], [1.017, 8.291, 12.64], [9.537, 0.639, 18.313], [6.743, 7.109, 14.409], [5.971, 4.822, 15.45], [7.65, 5.252, 13.22], [1.172, 0.125, 12.22], [2.268, -0.374, 14.127], [2.49, 1.391, 15.384]]}, "run_times": ["melt and quench of 2 cells with the learned potential PET-MAD, 64 runs (164 atoms): 2,820 to 4,438 s each on 4 vCPUs (AMD EPYC, Intel Xeon).", "r²SCAN relaxation in VASP, 128 runs (164 atoms): 998 to 4,667 s each on 16 vCPUs (AMD EPYC, Intel Xeon).", "HSE06 single point in VASP, 4 runs (164 atoms): 1,735 to 1,908 s each on 16 vCPUs (AMD EPYC, Intel Xeon)."]}